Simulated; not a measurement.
{"fragment": "Ru(C6H6)(chd)", "formula": "RuC12H14", "covered_by": "Al*, 24 in the cell, or 14.9 a nm²", "abbreviations": {"chd": "1,3-cyclohexadiene, C6H8", "C6H6": "benzene, C6H6"}, "face": "RuAl(100)", "about": "Part of a network of reactions for the thermal atomic layer deposition of RuAl on itself. The slab was cut from the crystal at rev-vdW-DF2's lattice (a = 2.993 Å), and is 8.8 Å thick, with its lowest 57% of atoms held and Al outermost. In rev-vdW-DF2 it had the lowest surface energy of 8 endings of 5 low-index faces that aren't polar, each in its smallest cell, at chemical potentials midway between those of the film's equilibria with its two neighbouring solids. In rev-vdW-DF2's tests of this slab with Cl, CO and an adatom, a finer k-mesh than the energies' moved an energy of adsorption by up to 0.02 eV (0.9%), a wider cell (where the site was the same) by 0.02 eV (0.9%), and more held layers by 0.02 eV (1.2%), where the percentages are of those energies' mean size.", "method": "Plane-wave PAW DFT in our DFT code. rev-vdW-DF2 made the structures and vibrations, from starts that learned potentials proposed, and r²SCAN+rVV10, optB88-vdW and RPBE are single points on those structures. optB88-vdW is close kin to rev-vdW-DF2, so their agreement shows little. RPBE has no dispersion, so it binds large fragments too weakly, to the slab and to each other. A star marks what is adsorbed. Energies are electronic, with no zero-point energy unless they say so. PET-MAD ran with D3 dispersion. The slab is Al72Ru54, with its lowest 72 atoms held, in a cell of 1.61 nm² by 32.5 Å, with a dipole correction. Its k-mesh is 2×2 shifted for structures and 3×3 for energies, which are extrapolated from a Gaussian smearing of 0.2 eV. Each energy had a search for lower electronic states. rev-vdW-DF2's also tested for a magnet, and the other methods have spin only where it found one. In a bond or a structure the slab's atoms are marked (s) and the layer's (l), and z is from the slab's highest atom under the layer alone. Atoms count as bonded within 1.22 times the sum of their covalent radii plus 0.1 Å, and hollows of different stacking aren't told apart. Wavenumbers are with the slab held still, so by the reduced mass the stretch of a bond to one of its atoms is too low, by up to about half where that atom is much the lighter. The layer is held still too, so the stretch of a heavy atom's bond to one of its light atoms can be several times too low. The layer serves as the surface. Its atoms stay near their places in the lowest arrangement found in which all touch the slab, and none of the slab's moves by over about 1.8 Å. Each energy is taken against that layer alone. Whatever the equation names is added to the whole layer. Whether such a layer would form, or last at a process's temperature, isn't tested here.", "the_layer_alone_in_rev-vdW-DF2": {"copies_by_their_bonds": {"Al to 4 Al and 1 Ru": 12, "Al to 4 Al": 6, "no bond to the slab": 6}, "contacts_of_bonding_length_between_copies": {"Al–Al": 60}}, "known_errors": ["Against 9 binding energies of H, O and small molecules on Ru, Rh and Ir, derived from measurements, the mean absolute error was 0.33 eV (29% of the mean size) in rev-vdW-DF2, 0.49 (43%) in r²SCAN+rVV10, 0.33 (29%) in optB88-vdW and 0.29 (25%) in RPBE. In rev-vdW-DF2, all of them were too strong. RPBE's error is mostly that of NH₃ and two alkanes, which it binds too weakly or not at all. In rev-vdW-DF2, 7 differences between them of over 0.2 eV (0.61 on average) were 25% off, and 100% had the right sign. So rev-vdW-DF2 missed our pass mark (0.2 eV and 25%, with differences under 50% off and 85% right in sign). Trends between faces are barely tested. No measured case had a halogen, a precursor or a large ligand, or was on Mo or a compound.", "In all 26 whole reactions that were checked against tabulated enthalpies (of metal halides, carbonyls and RuO₄), all four methods put the way from the gaseous precursor to the film too far uphill, by a mean 1.6 to 1.9 eV a molecule (47% to 57% of the mean size). Their spread doesn't show this error, and how it's shared among the steps is unknown.", "That check is of clean faces. Among spectators only two values were checked, water's binding among O on Ru and CO's barrier to burning among O on Rh (with 0.44 of a layer, against the measured 0.5), and the mean absolute error was 0.18 eV (20% of the mean size) in rev-vdW-DF2, 0.33 (37%) in r²SCAN+rVV10, 0.18 (21%) in optB88-vdW and 0.27 (30%) in RPBE. These are too few for a pass.", "A lower arrangement may exist. A fragment that is no step's reactant has seldom had such a start.", "Of 161 random states and tops on covered faces, a search twice as long from another seed found one lower by over 0.1 eV for 29 (18%), by 1.12 eV at most, and only a higher one for 25. It found one for 1 of the 2 that had none.", "In 14 random cases with no spin in the narrower cells, VASP's r²SCAN+rVV10 gave the saddles' heights over their two ends within 0.008 eV of this program's on average (1.0% of their mean size), and 0.04 eV at worst."], "search": "The learned potential PET-MAD relaxed 112 starts, and then 96 changes to the lowest. The starts brought the free molecule down onto the layer, so a lower form may lie behind a barrier. Another learned potential relaxed the lowest again, with more starts. DFT relaxed 4 of the proposed structures.", "reaction": "Ru(C6H6)(chd)(g) → Ru(C6H6)(chd)*", "its_energy_eV": {"covered": {"rev-vdW-DF2": -0.83, "r²SCAN+rVV10": -0.81, "optB88-vdW": -0.97, "RPBE": 0.33, "range": "1.30 eV, 177% of their mean size (0.16 eV without RPBE)", "signs": "differ, but only by RPBE's"}, "clean": {"rev-vdW-DF2": -0.63, "r²SCAN+rVV10": -0.68, "optB88-vdW": -0.75, "RPBE": 0.21}}, "rise_from_the_clean_face_eV": {"rev-vdW-DF2": -0.19, "r²SCAN+rVV10": -0.14, "optB88-vdW": -0.22, "RPBE": 0.12, "range": "0.34 eV, 203% of their mean size (0.08 eV without RPBE)", "signs": "differ, but only by RPBE's"}, "in_rev-vdW-DF2": {"bonded": "no bond to the slab", "bonded_on_the_clean_face": "no bond to the slab", "bonds_to_the_slab_Å": "none, and the nearest contact is 3.03 Å", "own_bonds_Å": {"Ru1–C2": 2.14, "Ru1–C4": 2.13, "C2–C4": 1.43, "Ru1–C6": 2.17, "C4–C6": 1.44, "C6–C8": 1.52, "C8–C11": 1.54, "Ru1–C14": 2.17, "C2–C14": 1.44, "C11–C14": 1.52, "Ru1–C16": 2.21, "Ru1–C18": 2.23, "C16–C18": 1.43, "Ru1–C20": 2.23, "C18–C20": 1.41, "Ru1–C22": 2.21, "C20–C22": 1.43, "Ru1–C24": 2.24, "C22–C24": 1.42, "Ru1–C26": 2.26, "C16–C26": 1.42, "C24–C26": 1.42}, "bader_charge_e": -0.12, "bader_charges_e": {"Ru1": 0.62, "C2": -0.12, "C4": -0.14, "C6": -0.13, "C8": 0.06, "C11": 0.06, "C14": -0.1, "C16": -0.1, "C18": -0.08, "C20": -0.07, "C22": -0.09, "C24": -0.07, "C26": -0.08}, "work_function_eV": {"the_layer_alone": 4.27, "with_it": 4.04}, "wavenumbers_cm-1": "23 28 30 41 46 55 60 105 109 143 232 304 335 364 377 400 407 415 458 513 565 600 605 607 634 767 783 800 810 835 840 843 862 873 886 894 900 921 966 968 984 988 993 1001 1010 1043 1084 1115 1116 1119 1127 1159 1216 1237 1288 1303 1308 1373 1376 1400 1405 1413 1422 1429 1446 1471 1489 2863 2888 2935 2951 2960 3004 3016 3033 3042 3058 3077 3087 3093 3102", "structure_Å": "Ru1 0.00 0.00 6.24; C2 -2.10 -0.41 6.26; H3 -2.83 0.40 6.38; C4 -1.55 -0.73 4.98; H5 -1.84 -0.17 4.08; C6 -0.51 -1.72 5.02; H7 0.09 -1.85 4.11; C8 -0.71 -2.98 5.84; H9 -1.38 -3.68 5.31; H10 0.26 -3.51 5.93; C11 -1.26 -2.63 7.23; H12 -2.21 -3.17 7.43; H13 -0.56 -2.94 8.02; C14 -1.50 -1.13 7.34; H15 -1.74 -0.77 8.35; C16 1.93 0.63 5.35; H17 2.37 0.27 4.42; C18 2.21 -0.05 6.57; H19 2.86 -0.92 6.58; C20 1.58 0.39 7.76; H21 1.75 -0.16 8.70; C22 0.67 1.49 7.73; H23 0.15 1.78 8.65; C24 0.43 2.18 6.52; H25 -0.27 3.03 6.50; C26 1.07 1.76 5.33; H27 0.87 2.28 4.38"}, "doubts": ["Some of these results are doubtful; see the notes after them."], "notes_on_the_results": {"doubts": ["The layer itself may not last. In rev-vdW-DF2 a structure of it in which a copy rose out of contact with the slab lay 0.27 eV lower, and was set aside."]}, "run_times": ["a search for a fragment's layers with the learned potential PET-MAD (162 atoms): 1,801 s on 16 vCPUs (AMD EPYC).", "anneals by molecular dynamics, and relaxations with a learned potential, and not DFT (150 atoms): 136 s on one shared H100.", "relaxations with a learned potential, and not DFT, 2 runs (150 to 177 atoms): 1 to 48 s each on one shared H100.", "rev-vdW-DF2 relaxation of a slab in our DFT code, 8 runs (150 to 177 atoms): 68 to 4,469 s each on 16 vCPUs (AMD EPYC, Intel Xeon).", "rev-vdW-DF2 single point on a slab in our DFT code, with a search for lower electronic states, 3 runs (150 atoms): 96 to 552 s each on 16 vCPUs (AMD EPYC, Intel Xeon).", "a search for a fragment's poses with the learned potential PET-MAD (177 atoms): 2,142 s on 16 vCPUs (Intel Xeon).", "r²SCAN+rVV10 single point on a slab in our DFT code, with a search for lower electronic states, 2 runs (150 to 177 atoms): 295 to 1,121 s each on 16 vCPUs (AMD EPYC, Intel Xeon).", "optB88-vdW single point on a slab in our DFT code, with a search for lower electronic states, 2 runs (150 to 177 atoms): 301 to 342 s each on 16 vCPUs (Intel Xeon).", "RPBE single point on a slab in our DFT code, with a search for lower electronic states, 2 runs (150 to 177 atoms): 125 to 326 s each on 16 vCPUs (Intel Xeon).", "a run of our DFT code that needed more memory (177 atoms): 897 s on 16 vCPUs (Intel Xeon).", "rev-vdW-DF2 single point on a slab in our DFT code, with a search for lower electronic states (177 atoms): 707 s on 32 vCPUs (Intel Xeon).", "rev-vdW-DF2 force constants of an adsorbate by finite differences in our DFT code, 5 runs (177 atoms): 1,243 to 2,625 s each on 16 vCPUs (AMD EPYC, Intel Xeon)."]}